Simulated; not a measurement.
{"formula": "ZrZnAl", "space_group": "P6_3/mmc", "property": "relaxed structure and formation energy", "method": {"name": "r²SCAN", "program": "dft", "known_error": "On alloys and other crystals with few anions or none in our tests, it missed measured formation enthalpies by 0.05 eV per atom and volumes by 1.5% on average. Its competing phases and elements may have used any of our builds. Put on one zero, their energies agreed within 0.13 meV per atom in nine of ten, but about one magnetic run in fifty ended in another state."}, "notes": ["A learned potential took the relaxation's first steps, and DFT finished it. No distortion of lower symmetry was looked for, except any that an order of spins or orbitals brings, so the crystal may be unstable against one.", "The hull is built from a list of measured and predicted phases of these elements, in the same method. Most of those were relaxed by a learned potential and then loosely by DFT, which in a few left the potential's cell as it was.", "In our tests the cohesive energies of 22 transition metals missed by 0.4 eV per atom on average, and a compound carries its elements' errors in proportion.", "The states at the Fermi level are averaged over about 0.1 eV.", "The formation energy is relative to ω-Zr (lower in r²SCAN than its usual form), hcp Zn and fcc Al."], "structure": {"cell": {"a": 4.325, "c": 6.453}, "sites": [["Zr", "2a", 0, 0, 0], ["Zn", "2c", "1/3", "2/3", 0.25], ["Al", "2d", "1/3", "2/3", 0.75]], "relaxed_in": "r²SCAN", "before_relaxation": {"source": "a calculated one from the Alexandria database", "space_group": "P6_3/mmc", "cell": {"a": 4.342, "c": 6.519}, "sites": [["Zr", "2a", 0, 0, 0], ["Zn", "2c", "1/3", "2/3", 0.25], ["Al", "2d", "1/3", "2/3", 0.75]]}}, "values": {"formation_energy_eV_per_atom": -0.501, "energy_above_hull_meV_per_atom": 15, "cohesive_energy_eV_per_atom": 4.09, "band_gap_eV": 0.0, "states_at_fermi_level_per_eV_per_atom": 0.33, "unenhanced_sommerfeld_coefficient_mJ_per_K2_per_mol_of_atoms": 0.78, "density_g_per_cm3": 5.83, "volume_Å3_per_atom": 17.43, "magnetic_order": "none", "dimensions_of_bonding": 3, "is_polar": false, "nearest_neighbours_Å": {"Zn–Al": 2.5, "Zr–Zn": 2.97}, "neighbours": {"Zr": "6 Zn at 2.97 Å, 6 Al at 2.97 Å and 2 Zr at 3.23 Å", "Zn": "5 Al (3 at 2.50 and 2 at 3.23 Å) and 6 Zr at 2.97 Å", "Al": "5 Zn (3 at 2.50 and 2 at 3.23 Å) and 6 Zr at 2.97 Å"}, "lowest_mixture_of_other_formulas": [{"formula": "Zr2ZnAl3", "space_group": "R-3m", "share_of_atoms": 0.667, "formation_energy_eV_per_atom": -0.582, "structure_is_from": "the Materials Project"}, {"formula": "ZrZn2", "space_group": "Fd-3m", "share_of_atoms": 0.333, "formation_energy_eV_per_atom": -0.374, "structure_is_from": "the Materials Project"}], "energy_above_that_mixture_meV_per_atom": 11}, "notes_on_the_results": {"notes": ["The crystal lies 15 meV per atom above another structure of this formula, one built by analogy with a form of HfZnAl, in space group Imma. That structure has a formation energy of −0.517 eV per atom and 17.0 Å³ per atom, and is listed with 6 atoms in its primitive cell. On its own mesh of k-points, that structure's gap is zero in r²SCAN.", "No lower state came from starting with parallel spins."]}, "run_times": {"relaxation_and_ground_state": ["The learned potential PET-MAD, first guess at the structure, which DFT may not use (6 atoms): 17 s on 4 vCPUs (AMD EPYC).", "r²SCAN single point, 5 runs (6 atoms): from 5 s (108 k-points, spin-polarised) to 29 s (384 k-points, spin-polarised, light settings) on 4 vCPUs, summing to 56 s.", "r²SCAN relaxation (6 atoms, 486 k-points, 5 steps): 10 s on 4 vCPUs (AMD EPYC).", "r²SCAN relaxation (6 atoms, 1,152 k-points, 4 steps): 7 s on 16 vCPUs (AMD EPYC).", "r²SCAN single point with band energies (6 atoms, 486 k-points, bands at 174 k-points): 11 s on 4 vCPUs (AMD EPYC).", "Together these used 8.1 vCPU-minutes."]}}